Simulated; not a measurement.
{"material": "amorphous SiO₂/largely crystalline HfO₂ with an oxide layer of 50% Be and 50% P, at 3.6×10¹⁴ cations/cm²", "family": "thinner and thicker dipole layers between amorphous silica and largely crystalline hafnia", "design": {"dopant": "P", "codopant": "Be", "share": 50, "cations": 4}, "added_cations_1e14_per_cm2": {"Be": 1.81, "P": 1.81}, "method": "Learned potentials made this structure. NEP89 quenched the two films, and PET-MAD relaxed them, and then, with every mass set to 25 u, melted the middle of the stack at 5000 K, held it at 3200 K for 4.5 ps, cooled it to 1400 K in 9 ps and then to 100 K, and relaxed it. r²SCAN at 500 eV (PAW, Γ point, dipole correction) then relaxed it for up to 12 steps, towards 0.12 eV/Å. Atoms tagged 0 stayed where the potentials put them, and those tagged 2 moved as one body. The undoped stacks' and crystalline oxides' values were calculated beforehand in the DFT code, with the same PAW files. A threshold shift is the vacuum step of a blank, which is the same stack with a layer of HfO₂, less this stack's. In trials with P alone, at eight cations a cell, no chain of bonds joined the silica to the hafnia in 3 of 16 cells. The shift of such a cell is that of two separate faces with the oxide between them, and not of a bonded gate stack. The blank's layer has as many cations as this one. What HSE06 adds to the blank is taken from a blank with eight. No cell was tested for whether bonds still join the silica to the hafnia.", "check_against_measurements": "At this dose the method failed its check. With La, Al and Y, mean shifts from the blank were 0.165 V off, where predicting no shift gives 0.166, though the three came out in the measured order. From the stack with no layer, which wasn't the check's zero, they were 0.05 V off. The measured values were interpolated or scaled from other doses, and the other elements and quantities are unchecked at this one. No measured shift was compared for Be. No measured shift was compared for P.", "limits": "There is no silicon channel, gate metal or fixed charge, and the layer was put at the interface by hand. The potentials have no explicit long-range electrostatics. PET-MAD's energies favour large dipoles more than r²SCAN's do, so it probably exaggerates differences between layers. The slab's free faces can set its gap. The melt's height is fixed by an assumed volume for each oxide, which the added thickness mostly repeats.", "note": "This is one small glass. Its step scatters from glass to glass by 0.6 to 1.2 V, depending on the layer, so only the mean of many is a prediction. A state's shares are as the DFT code divides it among the atoms, and another division would give other shares.", "zero_of_the_shifts": "The blank only adds HfO₂ to HfO₂, which should shift nothing, yet its vacuum step lies 0.21 ± 0.05 V from that of the stack with no layer, for an unknown cause. So the zero of these shifts is unsure by about that much, and those from the blank were mostly more negative than the measured ones. This layer's mean shift is negative from the blank and positive from the stack with no layer, so the calculation doesn't show which way it moves a threshold.", "threshold_shift_of_all_cells_V": {"mean": -0.17, "standard_error": 0.089, "cells": 127, "mean_from_the_stack_with_no_layer": 0.041}, "r2SCAN": {"vacuum_step_hafnia_less_silica_eV": -1.498, "slab_gap_eV": 4.319, "highest_filled_state_shares": {"Si": 0.0, "O": 0.95, "Hf": 0.05, "Be": 0.0, "P": 0.0}, "lowest_empty_state_shares": {"Si": 0.0, "O": 0.38, "Hf": 0.62, "Be": 0.0, "P": 0.0}, "threshold_shift_V": -0.322, "largest_force_left_eV_per_angstrom": 0.091, "dopants": {"Be": {"effective_coordination_number": 2.92, "oxygen_bond_angstrom": 1.551, "share_of_its_oxygens_on_Si": 0.5, "share_of_its_oxygens_on_Hf": 0.5}, "P": {"effective_coordination_number": 3.94, "oxygen_bond_angstrom": 1.532, "share_of_its_oxygens_on_Si": 0.0, "share_of_its_oxygens_on_Hf": 0.88}}, "Si_O_Si_bridges": 45, "oxygens_on_one_Si": 7, "O_O_bonds": 0}, "structure_from_the_learned_potentials": {"cell_angstrom": [10.5, 10.5, 28.0], "elements": "Si Si Si O O O O O Si O O O O O O O O O Si O Si O O O Si O O O O O Si O Si O O Si Si O Si Si Si O O O Si O O O Si O O Si O Si Si O O O O O O O O Si O O O Si Si O Si Si Hf O O Hf Hf O Hf O O O O O O Hf O Hf O Hf Hf O O Hf Hf O O O O Hf O O Hf O O O O Hf Hf Hf O Hf O O O O O Hf O O O O O Hf O Hf Hf O Hf O O O Hf O Hf O O O O O Hf O O O Be O P O O Be O O P O O", "tags": "10100011001001011011010010101011010110001111011001101101000110010101100012212221222112122222121212221112112111221111212111212122111122222121112111111111111", "positions_angstrom": [[4.529, 8.326, 11.466], [5.356, 6.507, 6.033], [5.414, 1.824, 9.431], [4.18, 5.397, 5.872], [1.628, 4.806, 5.8], [1.114, 8.47, 7.967], [4.6, 2.987, 10.233], [4.581, 4.365, 12.732], [8.049, 5.33, 6.245], [6.78, 2.412, 8.698], [0.927, 0.552, 16.584], [6.089, 2.103, 6.181], [2.906, 4.525, 8.096], [7.355, 4.436, 13.907], [0.042, 10.028, 6.168], [7.812, 3.517, 11.561], [4.765, 7.08, 12.507], [6.75, 5.894, 5.439], [2.933, 5.619, 9.317], [5.039, 9.544, 12.438], [1.043, 8.726, 6.375], [5.288, 8.139, 10.05], [2.514, 9.02, 5.815], [9.442, 9.755, 8.501], [0.514, 1.879, 9.612], [4.476, 9.098, 7.719], [2.936, 8.525, 11.282], [7.927, 3.803, 6.753], [1.583, 10.197, 12.846], [8.487, 1.21, 6.95], [9.138, 3.653, 10.704], [1.109, 3.366, 9.507], [0.017, 8.71, 9.125], [10.384, 4.138, 11.68], [3.513, 2.834, 6.159], [1.293, 4.19, 10.88], [7.202, 3.121, 12.982], [0.571, 7.324, 5.714], [4.574, 1.642, 6.532], [4.758, 7.742, 8.553], [4.109, 3.072, 11.796], [1.455, 1.115, 10.644], [5.648, 0.695, 10.638], [3.671, 1.435, 12.244], [0.358, 5.767, 6.153], [9.482, 2.16, 10.154], [0.581, 9.218, 10.516], [5.62, 6.753, 7.615], [9.351, 6.058, 8.679], [1.575, 5.655, 10.219], [8.914, 4.828, 9.624], [4.083, 9.208, 6.138], [3.998, 5.549, 10.576], [1.305, 6.657, 13.713], [9.804, 0.37, 7.372], [9.663, 7.385, 9.5], [4.896, 7.964, 5.414], [0.142, 5.61, 7.774], [4.504, 1.344, 8.137], [5.78, 2.409, 12.447], [2.46, 5.86, 12.907], [0.369, 1.413, 8.077], [4.37, 0.25, 5.714], [3.904, 5.717, 12.203], [9.456, 5.36, 5.418], [0.714, 7.758, 12.656], [3.315, 7.041, 8.719], [1.443, 8.917, 11.817], [5.242, 0.758, 12.304], [8.207, 6.273, 7.565], [3.06, 4.377, 6.473], [7.349, 2.369, 7.161], [8.29, 4.991, 18.543], [9.953, 5.154, 22.53], [6.457, 7.961, 22.586], [2.718, 7.242, 17.038], [1.207, 9.112, 22.154], [9.955, 10.404, 22.531], [8.204, 3.862, 22.159], [2.491, 3.513, 11.717], [1.205, 7.642, 20.764], [1.204, 5.118, 20.572], [2.954, 5.155, 22.526], [8.516, 0.798, 16.817], [8.242, 7.216, 14.573], [2.955, 1.279, 21.056], [2.093, 7.615, 14.797], [8.207, 9.111, 22.159], [6.452, 2.712, 22.586], [6.454, 1.275, 21.061], [1.205, 3.862, 22.154], [8.203, 2.391, 20.772], [9.488, 3.479, 15.829], [2.956, 6.528, 21.056], [8.5, 10.009, 18.459], [4.714, 10.368, 20.573], [10.048, 8.98, 18.772], [2.956, 7.965, 22.581], [4.71, 5.119, 20.574], [4.706, 3.862, 22.156], [1.615, 3.061, 17.739], [5.447, 10.375, 16.476], [4.74, 10.129, 18.439], [8.206, 7.641, 20.77], [4.821, 7.625, 16.3], [6.682, 3.702, 18.625], [8.204, 5.115, 20.576], [6.597, 7.383, 17.293], [8.848, 5.148, 14.974], [10.248, 2.215, 17.164], [4.708, 7.643, 20.768], [9.953, 1.276, 21.059], [10.036, 0.997, 18.888], [1.475, 5.764, 16.705], [9.743, 9.28, 14.781], [9.781, 3.671, 18.487], [8.204, 10.366, 20.576], [4.904, 9.363, 14.826], [6.454, 5.152, 22.533], [7.838, 5.775, 16.697], [8.293, 8.502, 16.72], [0.09, 5.757, 14.22], [1.204, 10.368, 20.572], [7.062, 1.058, 15.406], [9.958, 7.964, 22.582], [1.237, 9.999, 18.418], [4.709, 9.112, 22.157], [1.203, 2.391, 20.765], [1.079, 4.982, 18.446], [6.528, 9.068, 18.525], [6.27, 2.544, 16.479], [1.238, 8.595, 16.887], [6.456, 6.526, 21.06], [4.706, 2.393, 20.767], [9.954, 6.527, 21.058], [6.456, 10.402, 22.535], [2.956, 10.405, 22.525], [5.526, 0.641, 13.995], [2.953, 2.714, 22.58], [2.714, 6.292, 18.831], [1.271, 9.58, 15.12], [2.992, 0.981, 18.796], [9.956, 2.714, 22.583], [9.937, 6.165, 18.917], [2.159, 0.904, 11.937], [6.074, 1.339, 18.73], [5.806, 2.696, 17.939], [6.646, 6.39, 18.917], [3.177, 10.036, 15.099], [2.941, 2.376, 18.077], [7.25, 9.474, 14.722], [3.169, 8.946, 18.352], [8.451, 8.586, 15.146], [4.328, 3.042, 17.903], [7.873, 1.92, 13.844]]}, "structure_after_r2SCAN": {"cell_angstrom": [10.5, 10.5, 28.0], "elements": "Si Si Si O O O O O Si O O O O O O O O O Si O Si O O O Si O O O O O Si O Si O O Si Si O Si Si Si O O O Si O O O Si O O Si O Si Si O O O O O O O O Si O O O Si Si O Si Si Hf O O Hf Hf O Hf O O O O O O Hf O Hf O Hf Hf O O Hf Hf O O O O Hf O O Hf O O O O Hf Hf Hf O Hf O O O O O Hf O O O O O Hf O Hf Hf O Hf O O O Hf O Hf O O O O O Hf O O O Be O P O O Be O O P O O", "tags": "10100011001001011011010010101011010110001111011001101101000110010101100012212221222112122222121212221112112111221111212111212122111122222121112111111111111", "positions_angstrom": [[4.59, 8.312, 11.419], [5.356, 6.507, 6.033], [5.426, 1.817, 9.413], [4.18, 5.397, 5.872], [1.628, 4.806, 5.8], [1.114, 8.47, 7.967], [4.608, 2.966, 10.218], [4.659, 4.35, 12.696], [8.049, 5.33, 6.245], [6.78, 2.412, 8.698], [1.214, 0.538, 16.404], [6.089, 2.103, 6.181], [2.906, 4.525, 8.096], [7.452, 4.408, 13.815], [0.042, 10.028, 6.168], [7.814, 3.534, 11.444], [4.86, 7.073, 12.459], [6.75, 5.894, 5.439], [2.966, 5.608, 9.312], [5.1, 9.528, 12.375], [1.043, 8.726, 6.375], [5.357, 8.124, 10.016], [2.514, 9.02, 5.815], [9.442, 9.755, 8.501], [0.573, 1.857, 9.608], [4.476, 9.098, 7.719], [3.005, 8.501, 11.206], [7.927, 3.803, 6.753], [1.704, 10.179, 12.772], [8.487, 1.21, 6.95], [9.194, 3.635, 10.675], [1.139, 3.358, 9.528], [0.017, 8.71, 9.125], [10.416, 4.126, 11.684], [3.513, 2.834, 6.159], [1.343, 4.168, 10.906], [7.279, 3.106, 12.88], [0.571, 7.324, 5.714], [4.574, 1.642, 6.532], [4.758, 7.742, 8.553], [4.161, 3.048, 11.789], [1.568, 1.075, 10.57], [5.712, 0.682, 10.593], [3.754, 1.407, 12.233], [0.358, 5.767, 6.153], [9.553, 2.125, 10.189], [0.604, 9.22, 10.503], [5.62, 6.753, 7.615], [9.351, 6.058, 8.679], [1.634, 5.631, 10.246], [8.967, 4.805, 9.599], [4.083, 9.208, 6.138], [4.088, 5.525, 10.518], [1.475, 6.65, 13.644], [9.804, 0.37, 7.372], [9.667, 7.383, 9.505], [4.896, 7.964, 5.414], [0.142, 5.61, 7.774], [4.504, 1.344, 8.137], [5.84, 2.405, 12.403], [2.574, 5.825, 12.813], [0.369, 1.413, 8.077], [4.37, 0.25, 5.714], [4.021, 5.704, 12.138], [9.456, 5.36, 5.418], [0.827, 7.728, 12.601], [3.315, 7.041, 8.719], [1.521, 8.896, 11.756], [5.335, 0.745, 12.247], [8.207, 6.273, 7.565], [3.06, 4.377, 6.473], [7.349, 2.369, 7.161], [8.629, 4.97, 18.348], [10.289, 5.146, 22.329], [6.792, 7.952, 22.384], [3.026, 7.234, 16.865], [1.543, 9.104, 21.953], [10.291, 10.396, 22.33], [8.54, 3.853, 21.958], [2.532, 3.461, 11.737], [1.541, 7.634, 20.563], [1.539, 5.109, 20.371], [3.29, 5.146, 22.324], [8.818, 0.774, 16.625], [8.47, 7.183, 14.378], [3.291, 1.27, 20.854], [2.346, 7.616, 14.648], [8.543, 9.103, 21.957], [6.788, 2.703, 22.385], [6.79, 1.267, 20.86], [1.54, 3.854, 21.952], [8.538, 2.382, 20.571], [9.709, 3.461, 15.673], [3.292, 6.52, 20.854], [8.803, 9.988, 18.266], [5.049, 10.359, 20.372], [10.349, 8.974, 18.595], [3.292, 7.956, 22.38], [5.046, 5.11, 20.373], [5.041, 3.853, 21.955], [1.93, 3.032, 17.532], [5.719, 10.355, 16.305], [5.049, 10.114, 18.247], [8.542, 7.633, 20.568], [5.107, 7.604, 16.117], [7.014, 3.684, 18.422], [8.54, 5.106, 20.374], [6.891, 7.366, 17.119], [9.019, 5.101, 14.803], [10.542, 2.203, 16.981], [5.043, 7.634, 20.566], [10.289, 1.267, 20.857], [10.35, 0.986, 18.694], [1.833, 5.724, 16.52], [9.991, 9.249, 14.597], [10.106, 3.639, 18.318], [8.54, 10.357, 20.375], [5.124, 9.295, 14.673], [6.79, 5.144, 22.332], [8.12, 5.756, 16.523], [8.584, 8.464, 16.536], [0.295, 5.741, 14.187], [1.539, 10.359, 20.37], [7.33, 1.003, 15.238], [10.294, 7.955, 22.38], [1.546, 9.986, 18.237], [5.044, 9.104, 21.955], [1.539, 2.382, 20.563], [1.416, 4.952, 18.252], [6.833, 9.049, 18.344], [6.567, 2.522, 16.284], [1.526, 8.573, 16.737], [6.792, 6.517, 20.858], [5.041, 2.384, 20.565], [10.29, 6.518, 20.856], [6.791, 10.394, 22.333], [3.292, 10.396, 22.323], [5.764, 0.59, 13.874], [3.289, 2.706, 22.378], [3.036, 6.282, 18.651], [1.518, 9.572, 14.976], [3.312, 0.976, 18.59], [10.291, 2.705, 22.382], [10.272, 6.142, 18.704], [2.265, 0.884, 11.87], [6.391, 1.325, 18.531], [6.122, 2.684, 17.746], [6.991, 6.382, 18.733], [3.43, 10.032, 14.953], [3.262, 2.355, 17.857], [7.497, 9.432, 14.556], [3.476, 8.94, 18.175], [8.704, 8.546, 14.958], [4.646, 3.031, 17.72], [8.049, 1.909, 13.657]]}, "run_times": ["melt and quench of 2 cells with the learned potential PET-MAD, 64 runs (155 atoms): 3,953 to 5,178 s each on 4 vCPUs (AMD EPYC).", "r²SCAN relaxation, 128 runs (155 atoms): 99 to 904 s each on 16 vCPUs (AMD EPYC, Intel Xeon).", "HSE06 single point, 3 runs (155 atoms): 358 to 512 s each on 16 vCPUs (AMD EPYC)."]}